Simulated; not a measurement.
{"formula": "PbInPuBr6", "space_group": "P-31c", "property": "electric field gradients and quadrupole couplings", "method": {"name": "r²SCAN+U (U = 1 eV on Pu)", "program": "dft", "known_error": "In our tests on 74 crystals, none a known magnet or with a U, 83 quadrupole couplings lay typically 10% from the measured ones, but small ones can be far off, and in four salts with nearly degenerate d orbitals Fe's Mössbauer splittings were mostly 1.6 to 3 times too large."}, "notes": ["The gradients are for atoms at rest. Vzz is the tensor's principal value of largest size. A coupling is the size of eQVzz/h, for the isotope's tabulated quadrupole moment Q (Stone, IAEA, INDC(NDS)-0833, 2021).", "Spin–orbit coupling is left out, which can move the gradients at and beside Pb, In and Pu. In our tests it moved some heavy elements' by next to nothing, and Bi's in Bi₂Se₃ by over half.", "We haven't compared a gradient at Pb with measurement, so the known error doesn't cover it.", "The remaining notes are on the crystal's structure and ground state.", "r²SCAN+U can choose the wrong magnetic order, or give one to a crystal that really has none."], "caution": "The crystal's structure or ground state is in some doubt; see the notes after the results.", "values": {"sites": {"Pb": {"Vzz_1e21_V_per_m2": 3.07, "asymmetry": 0.12}, "In": {"Vzz_1e21_V_per_m2": 0.39, "asymmetry": 0.78, "isotope": "115In", "quadrupole_coupling_size_MHz": 7.21, "highest_NQR_line_MHz": 1.14}, "Pu": {"Vzz_1e21_V_per_m2": null}, "Br": {"Vzz_1e21_V_per_m2": -12.5, "asymmetry": 0.22, "isotope": "79Br", "quadrupole_coupling_size_MHz": 93.2, "highest_NQR_line_MHz": 47.0}}}, "structure": {"cell": {"a": 7.678, "c": 13.812}, "sites": [["Pb", "2c", "1/3", "2/3", 0.25], ["In", "2b", 0, 0, 0], ["Pu", "2d", "2/3", "1/3", 0.25], ["Br", "12i", 0.0141, 0.368, 0.6303]], "relaxed_in": "r²SCAN+U (U = 1 eV on Pu)", "starting_structure": "a calculated one from the Alexandria database"}, "ground_state": {"method": "r²SCAN+U", "program": "dft", "energy_above_hull_meV_per_atom": 12, "magnetic_order": "ferromagnetic", "kind_of_order_is_decided_in_this_method": false}, "notes_on_the_results": {"notes": ["In 10²¹ V/m², Vzz comes out as +6.42 (asymmetry 0.07) at Pu. That isn't given as a value, since the f shell may be partly filled, and this calculation can't be relied on for which of its orbitals are filled.", "By Löwdin's projections, Br's p orbital along the axis of Vzz holds 1.87 electrons, and the two across it 1.74 each on average. These counts move charge from anions to cations, so they compare only between sites with like neighbours, and to about 0.03 electron. In our tests an imbalance of under 0.2 electron followed the gradient poorly.", "The gradients are those of the magnetic state, whose order, uneven filling of the orbitals or slight distortion can give a site a gradient or an asymmetry that the structure's symmetry forbids. Where it makes a site's atoms differ, the largest is given. Vzz runs from −12.5 to −11.4 at Br. An NQR line leaves out the hyperfine field of that order, which would split it.", "The remaining notes are on the crystal's structure and ground state.", "The ground state's moments on plutonium are the spins alone, without the orbital moments that spin–orbit coupling brings. The real moments on plutonium, and their order, may be quite different, or they may vanish.", "The magnetic order is undecided, since the lowest states are too close to rank with confidence. The spins lie 7.7 Å or more apart and hardly couple, so they would be paramagnetic at all but the lowest temperatures.", "The gap depends on the order: in r²SCAN+U and on the same k-points, another state, with opposed spins and no net moment, has a gap that is 0.10 eV wider.", "An order of the f orbitals shifts atoms by up to 0.02 Å, which is averaged out in the structure that is given.", "The electrons with a U may settle in several states, and this is the lowest that a search found in this cell."]}, "run_times": {"this_property": ["r²SCAN+U single point with electric field gradients (18 atoms, 60 k-points, spin-polarised): 96 s on 16 vCPUs (Intel Xeon).", "r²SCAN+U single point (18 atoms, 60 k-points, spin-polarised): 71 s on 16 vCPUs (Intel Xeon).", "Together these used 45 vCPU-minutes."]}}